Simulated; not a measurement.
{"formula": "Nb7Te6", "space_group": "P-1", "property": "electric field gradients and quadrupole couplings", "method": {"name": "r²SCAN", "program": "dft", "known_error": "In our tests on 74 crystals, 83 quadrupole couplings of various elements lay typically 10% from the measured ones, and within 25% four times in five, though small ones can be far off."}, "notes": ["The gradients are for atoms at rest. Vzz is the tensor's principal value of largest size. A coupling is the size of eQVzz/h, for the isotope's tabulated quadrupole moment Q (Stone, IAEA, INDC(NDS)-0833, 2021). A site's number counts its element's sites in the structure's order.", "Spin–orbit coupling is left out, which can move the gradients at and beside Te. In our tests it moved some heavy elements' by next to nothing, and Bi's in Bi₂Se₃ by over half."], "caution": "Some of these results are doubtful; see the notes after them.", "values": {"sites": {"Nb1": {"Vzz_1e21_V_per_m2": -4.97, "asymmetry": 0.22, "Vzz_axis": "at 17° to its shortest bond (to Te)", "isotope": "93Nb", "quadrupole_coupling_size_MHz": 38.4, "highest_NQR_line_MHz": 6.38}, "Nb2": {"Vzz_1e21_V_per_m2": -7.78, "asymmetry": 0.44, "Vzz_axis": "at 81° to its shortest bond (to Te)", "isotope": "93Nb", "quadrupole_coupling_size_MHz": 60.2, "highest_NQR_line_MHz": 9.87}, "Nb3": {"Vzz_1e21_V_per_m2": 4.78, "asymmetry": 0.93, "Vzz_axis": "at 89° to its shortest bond (to Nb)", "isotope": "93Nb", "quadrupole_coupling_size_MHz": 37.0, "highest_NQR_line_MHz": 5.71}, "Nb4": {"Vzz_1e21_V_per_m2": -5.83, "asymmetry": 0.17, "Vzz_axis": "towards a neighbouring Te", "isotope": "93Nb", "quadrupole_coupling_size_MHz": 45.1, "highest_NQR_line_MHz": 7.5}, "Nb5": {"Vzz_1e21_V_per_m2": -3.89, "asymmetry": 0.45, "Vzz_axis": "towards a neighbouring Te", "isotope": "93Nb", "quadrupole_coupling_size_MHz": 30.1, "highest_NQR_line_MHz": 4.93}, "Nb6": {"Vzz_1e21_V_per_m2": 3.05, "asymmetry": 1.0, "isotope": "93Nb", "quadrupole_coupling_size_MHz": 23.6, "highest_NQR_line_MHz": 3.6}, "Nb7": {"Vzz_1e21_V_per_m2": -13.8, "asymmetry": 0.24, "Vzz_axis": "at 40° to its shortest bond (to Nb)", "isotope": "93Nb", "quadrupole_coupling_size_MHz": 106, "highest_NQR_line_MHz": 17.7}, "Nb8": {"Vzz_1e21_V_per_m2": -11.5, "asymmetry": 0.41, "Vzz_axis": "at 36° to its shortest bond (to Nb)", "isotope": "93Nb", "quadrupole_coupling_size_MHz": 89.2, "highest_NQR_line_MHz": 14.7}, "Nb9": {"Vzz_1e21_V_per_m2": -13.1, "asymmetry": 0.07, "Vzz_axis": "along c", "isotope": "93Nb", "quadrupole_coupling_size_MHz": 102, "highest_NQR_line_MHz": 16.9}, "Nb10": {"Vzz_1e21_V_per_m2": -3.45, "asymmetry": 0.36, "Vzz_axis": "at 39° to its shortest bond (to Nb)", "isotope": "93Nb", "quadrupole_coupling_size_MHz": 26.7, "highest_NQR_line_MHz": 4.4}, "Nb11": {"Vzz_1e21_V_per_m2": -2.8, "asymmetry": 0.66, "Vzz_axis": "at 37° to its shortest bond (to Nb)", "isotope": "93Nb", "quadrupole_coupling_size_MHz": 21.7, "highest_NQR_line_MHz": 3.48}, "Nb12": {"Vzz_1e21_V_per_m2": -3.88, "asymmetry": 0.76, "Vzz_axis": "at 16° to its shortest bond (to Nb)", "isotope": "93Nb", "quadrupole_coupling_size_MHz": 30.0, "highest_NQR_line_MHz": 4.76}, "Nb13": {"Vzz_1e21_V_per_m2": -3.64, "asymmetry": 0.99, "isotope": "93Nb", "quadrupole_coupling_size_MHz": 28.1, "highest_NQR_line_MHz": 4.29}, "Nb14": {"Vzz_1e21_V_per_m2": -5.6, "asymmetry": 0.21, "Vzz_axis": "towards a neighbouring Te", "isotope": "93Nb", "quadrupole_coupling_size_MHz": 43.4, "highest_NQR_line_MHz": 7.2}, "Te1": {"Vzz_1e21_V_per_m2": -10.9, "asymmetry": 0.93}, "Te2": {"Vzz_1e21_V_per_m2": 9.53, "asymmetry": 0.87}, "Te3": {"Vzz_1e21_V_per_m2": 9.97, "asymmetry": 0.35}, "Te4": {"Vzz_1e21_V_per_m2": 9.39, "asymmetry": 0.76}, "Te5": {"Vzz_1e21_V_per_m2": -10.7, "asymmetry": 0.81}, "Te6": {"Vzz_1e21_V_per_m2": 8.34, "asymmetry": 0.9}, "Te7": {"Vzz_1e21_V_per_m2": 8.7, "asymmetry": 0.93}, "Te8": {"Vzz_1e21_V_per_m2": -8.99, "asymmetry": 0.91}, "Te9": {"Vzz_1e21_V_per_m2": 11.7, "asymmetry": 0.28}, "Te10": {"Vzz_1e21_V_per_m2": -10.9, "asymmetry": 0.58}, "Te11": {"Vzz_1e21_V_per_m2": -8.02, "asymmetry": 0.84}, "Te12": {"Vzz_1e21_V_per_m2": -13.3, "asymmetry": 0.67}}}, "structure": {"cell": {"a": 10.487, "b": 10.858, "c": 11.654, "alpha": 110.94, "beta": 90.28, "gamma": 90.09}, "sites": [["Nb", "2i", 0.0647, 0.3702, 0.1953], ["Nb", "2i", 0.0639, 0.3722, 0.8885], ["Nb", "2i", 0.0763, 0.3582, 0.534], ["Nb", "2i", 0.1361, 0.0666, 0.0919], ["Nb", "2i", 0.1419, 0.0679, 0.7923], ["Nb", "2i", 0.1612, 0.0959, 0.4418], ["Nb", "2i", 0.2482, 0.2533, 0.3062], ["Nb", "2i", 0.2479, 0.2537, 0.0074], ["Nb", "2i", 0.2473, 0.2449, 0.6868], ["Nb", "2i", 0.3377, 0.4042, 0.5545], ["Nb", "2i", 0.3525, 0.4245, 0.8939], ["Nb", "2i", 0.4209, 0.146, 0.4605], ["Nb", "2i", 0.4286, 0.1357, 0.8186], ["Nb", "2i", 0.4364, 0.1319, 0.1126], ["Te", "2i", 0.0211, 0.825, 0.3531], ["Te", "2i", 0.0387, 0.8118, 0.0217], ["Te", "2i", 0.0245, 0.8126, 0.694], ["Te", "2i", 0.1819, 0.5293, 0.7643], ["Te", "2i", 0.1845, 0.5315, 0.421], ["Te", "2i", 0.1946, 0.54, 0.1025], ["Te", "2i", 0.3126, 0.9482, 0.903], ["Te", "2i", 0.3173, 0.968, 0.5796], ["Te", "2i", 0.3159, 0.9697, 0.2314], ["Te", "2i", 0.4793, 0.6896, 0.3064], ["Te", "2i", 0.4811, 0.6715, 0.9662], ["Te", "2i", 0.4852, 0.6745, 0.6482]], "relaxed_in": "r²SCAN", "starting_structure": "a calculated one from the Materials Project"}, "ground_state": {"method": "r²SCAN", "program": "dft", "energy_above_hull_meV_per_atom": 1, "magnetic_order": "none"}, "notes_on_the_results": {"notes": ["By Löwdin's projections, Nb7's d orbitals hold 4.38 electrons, and dxy + dx²−y² − (dxz + dyz)/2 − dz² is −0.16, with z along the axis of Vzz; Nb8's d orbitals hold 4.34 electrons, and dxy + dx²−y² − (dxz + dyz)/2 − dz² is −0.16, with z along the axis of Vzz; Nb9's d orbitals hold 4.46 electrons, and dxy + dx²−y² − (dxz + dyz)/2 − dz² is −0.07, with z along the axis of Vzz. These counts move charge from anions to cations, so they compare only between sites with like neighbours, and to about 0.03 electron. A positive imbalance makes Vzz more positive, but uneven p orbitals, which aren't counted, often outweigh it.", "At Te1, Te2, Te3, Te4, Te5, Te6, Te7, Te8, Te9, Te10, Te11 and Te12, a coarser mesh of k-points may change the gradient by up to a quarter, or by 0.04 × 10²¹ V/m² where it is small.", "Where the asymmetry is near 1, Vzz's sign and axis say little."]}, "run_times": {"this_property": ["r²SCAN single point with electric field gradients, 2 runs (52 atoms): 2.6 min (48 k-points) and 6.8 min (96 k-points) on 16 vCPUs (Intel Xeon).", "r²SCAN single point (52 atoms, 80 k-points): 7.4 min on 16 vCPUs (Intel Xeon).", "Together these used 4.5 vCPU-hours."]}}